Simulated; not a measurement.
{"formula": "PuB2", "space_group": "P6/mmm", "property": "altermagnetism and spin splitting", "method": {"name": "r²SCAN", "program": "dft", "known_error": "Its classing of a given order agreed with a second analysis for all 137 antiferromagnets in our tests, so it is as sure as the calculated order and structure."}, "notes": ["These values belong to the calculated collinear order, which may well not be the real one, and another order would have others.", "The values leave out spin–orbit coupling.", "The remaining notes are on the crystal's structure and ground state.", "A partly filled 5f shell has several states in r²SCAN, and a calculation can end in one that is up to 0.1 eV per atom above the lowest, with another gap and another ranking of the magnetic orders. In our tests, r²SCAN's volumes for metals with moments on plutonium ran from 6% too small to 10% too large.", "The moments on plutonium are the spins alone, without the orbital moment, which opposes the spin and is usually as large or larger. The real moments on plutonium, and their order, may be quite different, and in many such metals they vanish. With five 5f electrons plutonium's real moment is about 1 μB at most, and with six it is zero, so a larger spin here doesn't mean a larger real moment.", "DFT can miss strong correlation in the 5f bands of plutonium, so the real states at the Fermi level may be quite different.", "r²SCAN can give a metal moments that are too large, or that the real one lacks, and can choose the wrong order."], "caution": "The crystal's structure or ground state is in some doubt; see the notes after the results.", "values": {"is_altermagnet": false, "largest_spin_moment_within_a_sphere_μB": 4.21}, "structure": {"cell": {"a": 3.184, "c": 4.03}, "sites": [["Pu", "1a", 0, 0, 0], ["B", "2d", "1/3", "2/3", 0.5]], "relaxed_in": "r²SCAN", "starting_structure": "a measured one from the Crystallography Open Database"}, "ground_state": {"method": "r²SCAN", "program": "dft", "energy_above_hull_meV_per_atom": 26, "magnetic_order": "antiferromagnetic"}, "notes_on_the_results": {"notes": ["In the calculated order, spins are opposed in 2/3 of the Pu–Pu pairs at 3.18 Å and in none at 4.03 Å. The real crystal's pattern can be another.", "It isn't an altermagnet, since a translation takes one spin's atoms to the other's, which makes the two spins' bands the same at every k-point. None of the orders that were searched is one.", "The remaining notes are on the crystal's structure and ground state.", "In its magnetic order, a distortion strains the crystal by up to 0.8%, which is averaged out in the structure that is given."]}}